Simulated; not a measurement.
{"formula": "LiP4N7", "space_group": "C2/c", "property": "spin–orbit splittings at the band edges", "method": {"name": "r²SCAN with spin–orbit coupling", "program": "dft", "known_error": "In our tests on 11 semiconductors with no atom heavier than tellurium, r²SCAN's split-off energies were typically 5% under the measured ones (in Carrier and Wei, arXiv:cond-mat/0403409), while its gaps are usually too narrow, and its spin splittings have had only one test against measurement (Sakano et al., arXiv:1205.3005)."}, "notes": ["The bands, and so the gap, were made self-consistent with spin–orbit coupling, with no atom moved.", "The crystal has an inversion, which with time reversal keeps every level twofold, so no band's spins are split.", "Coordinates of k are in the reciprocal axes of the conventional cell.", "The remaining notes are on the crystal's structure and ground state.", "The gap in r²SCAN is typically 20 to 30% too narrow, by our tests."], "values": {"r²SCAN_gap_without_the_coupling_eV": 4.34, "r²SCAN_gap_with_the_coupling_eV": 4.34, "valence_top_at": "zone-boundary point k = (1, 0, 0)", "conduction_bottom_at": "near k = (0, 0.42, 0)", "valence_spin_splitting_meV": 0, "valence_spin_splitting_coefficient_α_eV_Å": 0, "conduction_spin_splitting_meV": 0, "conduction_spin_splitting_coefficient_α_eV_Å": 0}, "structure": {"cell": {"a": 11.897, "b": 8.315, "c": 5.122, "beta": 101.41}, "sites": [["Li", "4e", 0, 0.2126, 0.25], ["P", "8f", 0.1226, 0.4235, 0.7751], ["P", "8f", 0.1615, 0.0752, 0.8226], ["N", "4e", 0, 0.4972, 0.25], ["N", "8f", 0.1208, 0.064, 0.1034], ["N", "8f", 0.1301, 0.2444, 0.6809], ["N", "8f", 0.1914, 0.4553, 0.0899]], "relaxed_in": "r²SCAN", "starting_structure": "a guess, made by putting other elements into another crystal's structure, and relaxing or resizing it with learned potentials"}, "ground_state": {"method": "r²SCAN", "program": "dft", "energy_above_hull_meV_per_atom": 0, "magnetic_order": "none"}, "notes_on_the_results": {"notes": ["Without the coupling, neither edge is a threefold level that lies clear of the other bands, so no split-off energy is given."]}, "run_times": {"this_property": ["r²SCAN+SOC single point with band energies (24 atoms, 45 k-points, with a search for the band edges over many further k-points): 16 s on 16 vCPUs (Intel Xeon)."]}}